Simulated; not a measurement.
{"formula": "Y4PSe2", "space_group": "R-3m", "property": "plasma frequency and Fermi velocity", "method": {"name": "r²SCAN+rVV10", "program": "The DFT code and BoltzTraP2 26.3.1", "known_error": "In our tests on 28 metals, its plasma frequencies missed the measured ones by 13% in the median and were mostly too high, most of all in the magnets Fe and FeSn, at 1.7 and 2.6 times the measured."}, "notes": ["BoltzTraP2 interpolated the bands from 1250 irreducible k-points. The sums over the Fermi surface are at 300 K, without spin–orbit coupling. The plasma frequency is Drude's, unscreened. All electrons are taken to have one mean free path λ, which isn't calculated. Correlations that make electrons heavier are left out.", "These are the figures of the magnetic order that is given, and can change much with that order.", "The remaining notes are on the crystal's structure and ground state.", "r²SCAN+rVV10 can give a metal moments that are too large, or that the real one lacks, and can choose the wrong order."], "caution": "The crystal's structure or ground state is in some doubt; see the notes after the results.", "values": {"plasma_frequency_eV": 2.49, "rms_fermi_velocity_1e5_m_per_s": 3.9, "resistivity_times_mean_free_path_1e-16_ohm_m2": 33.3, "lowest_plasma_frequency_eV": 1.54, "highest_plasma_frequency_eV": 2.84, "resistivity_times_mean_free_path_along_best_axis_1e-16_ohm_m2": 25.6, "resistivity_times_mean_free_path_along_worst_axis_1e-16_ohm_m2": 83.4}, "structure": {"cell": {"a": 3.947, "c": 39.36}, "sites": [["Y", "6c", 0, 0, 0.1311], ["Y", "6c", 0, 0, 0.2939], ["P", "3a", 0, 0, 0], ["Se", "6c", 0, 0, 0.4191]], "relaxed_in": "r²SCAN+rVV10", "starting_structure": "a calculated one from the Alexandria database"}, "ground_state": {"method": "r²SCAN+rVV10", "program": "dft", "energy_above_hull_meV_per_atom": 19, "magnetic_order": "antiferromagnetic", "kind_of_order_is_decided_in_this_method": false}, "notes_on_the_results": {"notes": ["The plasma frequency is 2.84 eV in the ab plane and 1.54 along c, with a root mean square of 2.49. On their own k-mesh, these sums have 0.39 states per eV and atom at the Fermi level.", "The resistivity times λ is 25.6 × 10⁻¹⁶ Ω m² in the ab plane and 83.4 along c, with a harmonic mean of 33.3.", "The remaining notes are on the crystal's structure and ground state.", "The magnetic order is undecided, since the lowest states are too close to rank with confidence."]}, "run_times": {"this_property": ["r²SCAN+rVV10 single point with band energies, 10 runs (14 atoms, 361 k-points, spin-polarised): from 27 s (bands at 66 k-points) to 2.1 min (bands at 625 k-points) on 16 vCPUs, summing to 14 min.", "BoltzTraP2, band interpolation and Boltzmann transport, 5 runs (14 atoms): from 2 s (10 bands, 33 irreducible k-points) to 14 s (12 bands, 1,250 irreducible k-points) on 4 vCPUs (AMD EPYC), summing to 26 s.", "Together these used 3.6 vCPU-hours."]}}